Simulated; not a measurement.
{"material": "amorphous SiO₂/largely crystalline HfO₂ with an oxide layer of 75% Be and 25% Ca", "family": "dipole layers between amorphous silica and largely crystalline hafnia", "design": {"dopant": "Be", "codopant": "Ca", "share": 25}, "added_cations_1e14_per_cm2": {"Be": 5.44, "Ca": 1.81}, "method": "Learned potentials made this structure. NEP89 quenched the two films, and PET-MAD relaxed them, and then, with every mass set to 25 u, melted the middle of the stack at 5000 K, held it at 3200 K for 4.5 ps, cooled it to 1400 K in 9 ps and then to 100 K, and relaxed it. r²SCAN at 500 eV (PAW, Γ point, dipole correction) then relaxed it for up to 12 steps, towards 0.12 eV/Å. Atoms tagged 0 stayed where the potentials put them, and those tagged 2 moved as one body. The undoped stacks' and crystalline oxides' values were calculated beforehand in the DFT code, with the same PAW files. A threshold shift is the vacuum step of a blank, which is the same stack with a layer of HfO₂, less this stack's.", "check_against_measurements": "This method missed its check: for six elements, differences between mean shifts were 0.32 V off, where 0.25 was allowed and predicting no change gives 0.44. That supports a large change's direction, and not its size. The other quantities are unchecked. No measured shift was compared for Be. No measured shift was compared for Ca.", "limits": "There is no silicon channel, gate metal or fixed charge, and the layer was put at the interface by hand. The potentials have no explicit long-range electrostatics. PET-MAD's energies favour large dipoles more than r²SCAN's do, so it probably exaggerates differences between layers. The slab's free faces can set its gap. The melt's height is fixed by an assumed volume for each oxide, which the added thickness mostly repeats.", "note": "This is one small glass. Its step scatters from glass to glass by 0.6 to 1.2 V, depending on the layer, so only the mean of many is a prediction. A state's shares are as the DFT code divides it among the atoms, and another division would give other shares.", "zero_of_the_shifts": "The blank only adds HfO₂ to HfO₂, which should shift nothing, yet its vacuum step lies 0.26 ± 0.05 V from that of the stack with no layer, for an unknown cause. So the zero of these shifts is unsure by about that much, and those from the blank were mostly more negative than the measured ones. This layer's mean shift is negative from the blank and positive from the stack with no layer, so the calculation doesn't show which way it moves a threshold.", "threshold_shift_of_all_cells_V": {"mean": -0.222, "standard_error": 0.069, "cells": 128, "mean_from_the_stack_with_no_layer": 0.042}, "r2SCAN": {"vacuum_step_hafnia_less_silica_eV": -0.543, "slab_gap_eV": 4.098, "highest_filled_state_shares": {"O": 0.96, "Si": 0.0, "Hf": 0.04, "Ca": 0.0, "Be": 0.0}, "lowest_empty_state_shares": {"O": 0.51, "Si": 0.04, "Hf": 0.39, "Ca": 0.03, "Be": 0.04}, "threshold_shift_V": -0.205, "largest_force_left_eV_per_angstrom": 0.084, "dopants": {"Be": {"effective_coordination_number": 3.08, "oxygen_bond_angstrom": 1.561, "share_of_its_oxygens_on_Si": 0.5, "share_of_its_oxygens_on_Hf": 0.62}, "Ca": {"effective_coordination_number": 4.91, "oxygen_bond_angstrom": 2.383, "share_of_its_oxygens_on_Si": 0.5, "share_of_its_oxygens_on_Hf": 0.7}}, "Si_O_Si_bridges": 40, "oxygens_on_one_Si": 16, "O_O_bonds": 0}, "structure_from_the_learned_potentials": {"cell_angstrom": [10.5, 10.5, 28.0], "elements": "O Si Si O Si Si O O O O O O O O Si Si O Si O O Si O Si O O O O O O O O O Si Si Si Si O Si O O O O O O O O O Si Si Si O O Si O Si Si Si O O Si O Si O O O O O O O O Si O O O O Hf O Hf Hf O O Hf O O Hf O O O O O O O O O Hf O O O O Hf Hf O Hf Hf Hf O O Hf O Hf O O Hf Hf Hf O Hf O Hf Hf O Hf O O O O O O O O O O O O Hf O O Hf O O Hf Hf O O Ca Be O Be O O O O Be Ca Be O Be O O Be", "tags": "0011110101001001111010101000011110000011100111111000010001011110000010012121122121112112222211121212122112222122222112121111111221211112222112121111111111111111", "positions_angstrom": [[3.792, 8.636, 7.754], [7.759, 6.128, 6.02], [9.347, 1.154, 9.414], [4.779, 9.192, 14.662], [10.446, 8.827, 9.009], [9.979, 9.008, 14.938], [2.529, 9.743, 5.824], [4.112, 4.992, 9.931], [0.84, 8.974, 7.628], [9.736, 7.392, 8.964], [9.82, 1.981, 8.156], [0.315, 0.647, 6.136], [6.044, 4.11, 16.848], [5.934, 2.507, 5.73], [5.158, 8.145, 8.495], [6.297, 0.305, 11.928], [10.08, 1.499, 10.887], [3.179, 1.188, 9.156], [7.764, 0.909, 12.366], [5.305, 6.587, 8.112], [4.33, 0.081, 15.405], [7.894, 6.068, 7.632], [4.197, 3.493, 10.599], [7.062, 10.428, 5.684], [8.89, 3.286, 12.444], [6.581, 5.103, 5.572], [7.075, 1.338, 7.882], [5.059, 8.904, 5.447], [7.426, 7.683, 5.612], [5.253, 8.17, 10.149], [1.64, 10.474, 12.475], [6.338, 9.224, 12.368], [8.488, 6.157, 11.306], [0.003, 4.905, 6.159], [1.467, 10.311, 6.909], [2.9, 5.617, 5.954], [6.392, 8.9, 7.752], [5.436, 4.038, 6.038], [3.953, 3.716, 12.179], [2.957, 8.302, 11.68], [7.986, 1.953, 10.013], [0.161, 3.307, 6.006], [8.515, 2.015, 5.833], [7.866, 7.572, 10.945], [5.332, 1.343, 15.402], [0.845, 9.038, 10.341], [2.958, 2.609, 9.959], [8.636, 1.985, 11.568], [6.091, 1.54, 9.232], [7.073, 1.446, 6.264], [10.377, 5.223, 7.758], [4.625, 1.343, 8.462], [3.629, 8.592, 6.118], [8.851, 5.192, 10.015], [6.535, 8.962, 6.113], [9.963, 1.967, 6.536], [4.356, 5.309, 8.377], [5.64, 2.837, 10.194], [9.2, 5.596, 5.438], [1.527, 0.61, 13.95], [3.055, 0.014, 10.255], [2.13, 9.569, 11.2], [9.353, 10.076, 9.094], [1.372, 5.433, 5.486], [4.016, 4.548, 5.366], [2.956, 5.472, 7.579], [5.168, 4.098, 7.653], [2.117, 0.875, 7.983], [0.386, 10.349, 14.801], [3.246, 7.139, 5.546], [9.157, 5.873, 8.611], [8.514, 9.361, 14.369], [4.232, 7.356, 22.634], [9.895, 4.574, 14.689], [0.734, 10.17, 22.589], [6.145, 9.774, 18.308], [4.29, 9.047, 19.03], [0.734, 3.55, 21.099], [4.234, 8.802, 21.112], [1.262, 2.232, 13.965], [5.986, 4.965, 20.617], [9.404, 4.676, 18.527], [1.462, 3.611, 16.309], [4.229, 10.094, 16.952], [4.233, 3.549, 21.101], [3.61, 6.506, 15.247], [1.699, 5.704, 13.288], [5.986, 10.215, 20.627], [0.733, 4.916, 22.574], [7.731, 10.169, 22.588], [7.736, 4.916, 22.574], [2.484, 4.964, 20.618], [2.407, 8.271, 17.008], [5.209, 1.231, 12.646], [2.47, 9.76, 18.428], [7.731, 2.112, 22.63], [7.304, 2.927, 14.764], [7.731, 7.356, 22.632], [7.32, 5.309, 12.06], [5.982, 6.212, 22.204], [3.658, 5.426, 13.592], [4.231, 2.11, 22.632], [0.734, 8.803, 21.114], [9.478, 7.891, 18.306], [5.235, 2.746, 13.962], [2.484, 2.435, 20.816], [9.484, 7.689, 20.822], [7.733, 8.803, 21.113], [9.482, 10.216, 20.632], [8.056, 4.565, 13.901], [5.982, 7.689, 20.821], [2.483, 10.216, 20.629], [9.483, 6.21, 22.204], [9.482, 0.968, 22.213], [2.483, 6.211, 22.204], [6.822, 0.984, 17.759], [6.03, 5.166, 18.515], [0.733, 2.112, 22.628], [7.31, 2.67, 16.892], [5.983, 0.964, 22.211], [7.178, 6.672, 14.141], [6.77, 8.539, 14.494], [9.797, 6.074, 12.271], [2.276, 1.193, 18.022], [0.692, 3.661, 18.993], [4.172, 3.736, 18.889], [6.387, 8.6, 16.538], [9.482, 2.437, 20.818], [4.237, 10.168, 22.586], [4.851, 6.668, 12.438], [4.234, 4.915, 22.574], [10.483, 6.193, 17.78], [4.901, 6.604, 17.904], [0.663, 8.877, 18.976], [2.396, 3.105, 18.195], [9.484, 4.964, 20.616], [5.981, 2.436, 20.818], [7.732, 3.551, 21.099], [2.484, 7.69, 20.822], [3.523, 3.569, 14.682], [4.295, 7.85, 16.552], [2.483, 0.966, 22.212], [7.793, 8.878, 18.961], [0.733, 7.356, 22.633], [0.577, 3.877, 12.517], [6.604, 8.354, 11.031], [7.633, 3.603, 18.894], [6.177, 5.988, 12.933], [2.909, 0.538, 14.8], [5.751, 4.704, 13.815], [0.244, 7.756, 14.226], [6.168, 0.266, 10.303], [4.288, 7.702, 11.417], [1.294, 6.589, 15.954], [0.419, 6.647, 13.176], [9.257, 3.387, 16.893], [2.137, 3.037, 15.02], [9.779, 8.577, 16.494], [7.96, 6.174, 18.425], [10.39, 3.746, 15.899]]}, "structure_after_r2SCAN": {"cell_angstrom": [10.5, 10.5, 28.0], "elements": "O Si Si O Si Si O O O O O O O O Si Si O Si O O Si O Si O O O O O O O O O Si Si Si Si O Si O O O O O O O O O Si Si Si O O Si O Si Si Si O O Si O Si O O O O O O O O Si O O O O Hf O Hf Hf O O Hf O O Hf O O O O O O O O O Hf O O O O Hf Hf O Hf Hf Hf O O Hf O Hf O O Hf Hf Hf O Hf O Hf Hf O Hf O O O O O O O O O O O O Hf O O Hf O O Hf Hf O O Ca Be O Be O O O O Be Ca Be O Be O O Be", "tags": "0011110101001001111010101000011110000011100111111000010001011110000010012121122121112112222211121212122112222122222112121111111221211112222112121111111111111111", "positions_angstrom": [[3.792, 8.636, 7.754], [7.759, 6.128, 6.02], [9.314, 1.108, 9.37], [4.613, 9.09, 14.544], [10.422, 8.814, 8.983], [9.778, 8.754, 14.855], [2.529, 9.743, 5.824], [4.102, 4.967, 9.922], [0.84, 8.974, 7.628], [9.727, 7.373, 8.984], [9.82, 1.981, 8.156], [0.315, 0.647, 6.136], [5.704, 3.572, 16.601], [5.934, 2.507, 5.73], [5.158, 8.145, 8.495], [6.256, 0.188, 11.916], [10.054, 1.408, 10.846], [3.18, 1.16, 9.158], [7.774, 0.69, 12.306], [5.305, 6.587, 8.112], [4.165, -0.108, 15.397], [7.894, 6.068, 7.632], [4.192, 3.455, 10.564], [7.062, 10.428, 5.684], [8.834, 3.127, 12.413], [6.581, 5.103, 5.572], [7.075, 1.338, 7.882], [5.059, 8.904, 5.447], [7.426, 7.683, 5.612], [5.217, 8.126, 10.138], [1.594, 10.286, 12.494], [6.252, 9.102, 12.329], [8.32, 5.935, 11.271], [0.003, 4.905, 6.159], [1.467, 10.311, 6.909], [2.9, 5.617, 5.954], [6.392, 8.9, 7.752], [5.436, 4.038, 6.038], [3.917, 3.61, 12.133], [2.904, 8.183, 11.554], [7.944, 1.86, 10.002], [0.161, 3.307, 6.006], [8.515, 2.015, 5.833], [7.754, 7.377, 10.925], [5.19, 1.158, 15.412], [0.795, 9.043, 10.31], [2.942, 2.593, 9.922], [8.6, 1.823, 11.557], [6.096, 1.51, 9.245], [7.073, 1.446, 6.264], [10.377, 5.223, 7.758], [4.625, 1.343, 8.462], [3.629, 8.592, 6.118], [8.781, 5.086, 9.939], [6.535, 8.962, 6.113], [9.963, 1.967, 6.536], [4.356, 5.309, 8.377], [5.643, 2.818, 10.181], [9.2, 5.596, 5.438], [1.367, 0.403, 13.957], [3.02, -0.003, 10.269], [2.102, 9.491, 11.167], [9.307, 10.04, 9.01], [1.372, 5.433, 5.486], [4.016, 4.548, 5.366], [2.956, 5.472, 7.579], [5.168, 4.098, 7.653], [2.117, 0.875, 7.983], [0.227, 10.086, 14.769], [3.246, 7.139, 5.546], [9.157, 5.873, 8.611], [8.277, 9.203, 14.436], [3.852, 6.737, 22.432], [9.774, 4.424, 14.686], [0.355, 9.552, 22.387], [5.832, 9.372, 18.232], [3.908, 8.434, 18.782], [0.354, 2.932, 20.897], [3.855, 8.183, 20.91], [1.039, 2.008, 13.878], [5.607, 4.347, 20.415], [9.022, 4.156, 18.332], [1.218, 3.246, 16.223], [4.04, 9.836, 16.917], [3.854, 2.931, 20.899], [3.347, 6.305, 15.137], [1.555, 5.534, 13.082], [5.606, 9.596, 20.425], [0.354, 4.297, 22.372], [7.352, 9.551, 22.386], [7.356, 4.298, 22.372], [2.105, 4.345, 20.416], [2.081, 7.986, 16.776], [5.218, 1.149, 12.651], [2.078, 9.311, 18.277], [7.352, 1.493, 22.428], [7.157, 2.694, 14.564], [7.352, 6.738, 22.43], [7.145, 5.068, 11.987], [5.603, 5.593, 22.002], [3.505, 5.296, 13.489], [3.852, 1.491, 22.43], [0.354, 8.185, 20.912], [9.123, 7.381, 18.122], [5.079, 2.644, 13.989], [2.105, 1.817, 20.615], [9.104, 7.07, 20.62], [7.354, 8.184, 20.911], [9.103, 9.597, 20.43], [7.95, 4.382, 13.85], [5.603, 7.07, 20.619], [2.104, 9.598, 20.428], [9.103, 5.592, 22.002], [9.102, 0.35, 22.011], [2.104, 5.593, 22.002], [6.702, 0.448, 17.599], [5.635, 4.58, 18.3], [0.354, 1.493, 22.426], [7.021, 2.153, 16.664], [5.604, 0.346, 22.009], [7.108, 6.498, 14.036], [6.548, 8.314, 14.456], [9.606, 5.803, 12.249], [1.861, 0.727, 17.862], [0.277, 3.095, 18.82], [3.856, 3.156, 18.71], [6.052, 8.142, 16.454], [9.103, 1.818, 20.616], [3.858, 9.549, 22.384], [4.784, 6.576, 12.422], [3.855, 4.297, 22.372], [10.122, 5.691, 17.63], [4.448, 5.993, 17.736], [0.315, 8.32, 18.8], [2.022, 2.628, 18.071], [9.105, 4.345, 20.414], [5.602, 1.818, 20.616], [7.353, 2.932, 20.897], [2.105, 7.071, 20.62], [3.277, 3.433, 14.561], [4.014, 7.482, 16.581], [2.104, 0.348, 22.01], [7.419, 8.31, 18.787], [0.354, 6.738, 22.431], [0.519, 3.663, 12.346], [6.544, 8.221, 11.039], [7.272, 3.029, 18.663], [6.067, 5.811, 12.917], [2.74, 0.458, 14.846], [5.593, 4.591, 13.842], [0.034, 7.565, 14.046], [6.11, 0.213, 10.287], [4.256, 7.616, 11.392], [0.938, 6.254, 15.816], [0.263, 6.445, 13.034], [8.963, 2.932, 16.656], [1.949, 2.793, 14.924], [9.582, 8.122, 16.351], [7.56, 5.613, 18.206], [10.163, 3.404, 15.786]]}, "run_times": ["melt and quench of 2 cells with the learned potential PET-MAD, 64 runs (160 atoms): 3,147 to 11,234 s each on 4 vCPUs (AMD EPYC, Intel Xeon).", "r²SCAN relaxation, 128 runs (160 atoms): 100 to 1,109 s each on 16 vCPUs (AMD EPYC, Intel Xeon).", "HSE06 single point, 4 runs (160 atoms): 388 to 697 s each on 16 vCPUs (AMD EPYC, Intel Xeon)."]}